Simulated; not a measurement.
{"formula": "RbCuHgF6", "space_group": "Imma", "property": "magnetic ground state among collinear orders", "method": {"name": "r²SCAN", "program": "dft", "known_error": "On insulators without a U in our tests, it told rightly whether a magnet has a net moment or is an antiferromagnet in 124 of 135, missed measured ordered moments by 0.4 μB on average, and gave an order to 9 of 22 that really have none. Its competing phases and elements may have used any of our builds. Put on one zero, their energies agreed within 0.13 meV per atom in nine of ten, but about one magnetic run in fifty ended in another state."}, "notes": ["The moments are spins alone, and a site's is that within a sphere whose radius is about 0.4 of its atom's shortest bond.", "A label such as F3 counts that element's sites, in the structure's order.", "The values with spin–orbit coupling rest on a further run, with no atom moved and the spins started along c. All the others leave it out."], "caution": "Some of these results are doubtful; see the notes after them.", "values": {"magnetic_order": "antiferromagnetic", "kind_of_order_is_decided_in_this_method": true, "net_moment_μB_per_formula_unit": 0.0, "site_moments_μB": {"Cu": [1.16, -1.16], "F3": [0.13, -0.13]}, "with_spin_orbit": {"sizes_of_spin_moments_μB": {"Cu": 1.16}}, "without_it_on_the_same_k_points": {"sizes_of_spin_moments_μB": {"Cu": 1.16}}, "list_of_orders": [{"order": "the ground state's order (spins opposed in all of the Cu–Cu pairs at 3.63 Å and all at 6.30 Å)", "energy_meV_per_magnetic_atom": -80}, {"order": "spins opposed in all of the Cu–Cu pairs at 3.63 Å and half at 6.30 Å", "energy_meV_per_magnetic_atom": -78}, {"order": "spins opposed in all of the Cu–Cu pairs at 3.63 Å and none at 6.30 Å", "energy_meV_per_magnetic_atom": -76}, {"order": "spins opposed in half of the Cu–Cu pairs at 3.63 Å and half at 6.30 Å", "energy_meV_per_magnetic_atom": -42}, {"order": "parallel spins", "energy_meV_per_magnetic_atom": 0}]}, "structure": {"cell": {"a": 7.507, "b": 7.323, "c": 10.096}, "sites": [["Rb", "4e", 0, 0.25, 0.6562], ["Cu", "4a", 0, 0, 0], ["Hg", "4c", 0.25, 0.25, 0.25], ["F", "4e", 0, 0.25, 0.0445], ["F", "4e", 0, 0.25, 0.3628], ["F", "16j", 0.176, 0.0283, 0.8697]], "relaxed_in": "r²SCAN", "starting_structure": "a calculated one from the Alexandria database"}, "ground_state": {"method": "r²SCAN", "program": "dft", "energy_above_hull_meV_per_atom": 0}, "notes_on_the_results": {"notes": ["By their coarse meshes of k-points, the list's energies can be several meV off.", "Spins are opposed in all of the Cu–Cu pairs at 3.66 Å. The spins form alternating (011) layers, 3.0 Å apart. The pairs that F bridges at over 140° are Cu–F–Cu at 3.66 Å (152°), all opposed.", "This is the lowest state found from ten collinear starts. The list's distances and energies, per Cu, are from rougher runs with fewer k-points, on the structure relaxed from parallel spins. With the two compared states relaxed and with the full k-points, this state lies 95 meV per Cu below parallel spins. The list leaves out further states, from −5.6 up.", "Without a U, the gap in r²SCAN of a compound with moments on an open d shell can be several times too narrow."]}}